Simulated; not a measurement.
{"formula": "SrCaGa", "space_group": "Pnma", "property": "electric field gradients and quadrupole couplings", "method": {"name": "r²SCAN", "program": "dft", "known_error": "In our tests on 74 crystals, none a known magnet or with a U, 83 quadrupole couplings lay typically 10% from the measured ones, but small ones can be far off, and in four salts with nearly degenerate d orbitals Fe's Mössbauer splittings were mostly 1.6 to 3 times too large."}, "notes": ["The gradients are for atoms at rest. Vzz is the tensor's principal value of largest size. A coupling is the size of eQVzz/h, for the isotope's tabulated quadrupole moment Q (Stone, IAEA, INDC(NDS)-0833, 2021).", "The gradients are those of the magnetic state, whose order, uneven filling of the orbitals or slight distortion can give a site a gradient or an asymmetry that the structure's symmetry forbids. Where it makes a site's atoms differ, the largest is given. An NQR line leaves out the hyperfine field of that order, which would split it."], "caution": "Some of these results are doubtful; see the notes after them.", "structure": {"cell": {"a": 8.285, "b": 5.012, "c": 9.58}, "sites": [["Sr", "4c", 0.0258, 0.25, 0.1755], ["Ca", "4c", 0.1449, 0.25, 0.5701], ["Ga", "4c", 0.2655, 0.25, 0.8844]], "relaxed_in": "r²SCAN", "starting_structure": "a calculated one from the Alexandria database"}, "values": {"sites": {"Sr": {"Vzz_1e21_V_per_m2": 3.15, "asymmetry": 0.3, "isotope": "87Sr", "quadrupole_coupling_size_MHz": 23.2, "highest_NQR_line_MHz": 3.85}, "Ca": {"Vzz_1e21_V_per_m2": 0.81, "asymmetry": 0.54, "isotope": "43Ca", "quadrupole_coupling_size_MHz": 0.795, "highest_NQR_line_MHz": 0.165}, "Ga": {"Vzz_1e21_V_per_m2": 1.93, "asymmetry": 0.53, "Vzz_axis": "at 90° to its shortest bond (to Ca)", "isotope": "69Ga", "quadrupole_coupling_size_MHz": 7.97, "highest_NQR_line_MHz": 4.17}}}, "ground_state": {"method": "r²SCAN", "program": "dft", "energy_above_hull_meV_per_atom": 22, "magnetic_order": "ferromagnetic"}, "notes_on_the_results": {"notes": ["By Löwdin's projections, Ga's p orbital along the axis of Vzz holds 0.88 electrons, and the two across it 0.94 each on average. These counts move charge from anions to cations, so they compare only between sites with like neighbours, and to about 0.03 electron. In our tests an imbalance of under 0.2 electron followed the gradient poorly.", "At Sr and Ca, a coarser mesh of k-points may change the gradient by up to a quarter, or by 0.04 × 10²¹ V/m² where it is small.", "The remaining notes are on the crystal's structure and ground state.", "DFT often gives a metal weak moments that the real one lacks, so this one's may not be real."]}, "run_times": {"this_property": ["r²SCAN single point with electric field gradients, 2 runs (12 atoms, spin-polarised): 50 s (224 k-points) and 94 s (480 k-points) on 16 vCPUs (AMD EPYC).", "r²SCAN single point (12 atoms, 224 k-points, spin-polarised): 70 s on 16 vCPUs (AMD EPYC).", "Together these used 57 vCPU-minutes."]}}